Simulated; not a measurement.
{"formula": "Ti3GaC2", "space_group": "P6_3/mmc", "property": "electric field gradients and quadrupole couplings", "method": {"name": "r²SCAN", "program": "dft", "known_error": "In our tests on 74 crystals, 83 quadrupole couplings of various elements lay typically 10% from the measured ones, and within 25% four times in five, though small ones can be far off."}, "notes": ["The gradients are for atoms at rest. Vzz is the tensor's principal value of largest size. A coupling is the size of eQVzz/h, for the isotope's tabulated quadrupole moment Q (Stone, IAEA, INDC(NDS)-0833, 2021). A site's number counts its element's sites in the structure's order."], "caution": "Some of these results are doubtful; see the notes after them.", "values": {"sites": {"Ti1": {"Vzz_1e21_V_per_m2": -0.45, "asymmetry": 0.0, "isotope": "49Ti", "quadrupole_coupling_size_MHz": 2.7, "highest_NQR_line_MHz": 0.578}, "Ti2": {"Vzz_1e21_V_per_m2": 2.42, "asymmetry": 0.0, "isotope": "49Ti", "quadrupole_coupling_size_MHz": 14.4, "highest_NQR_line_MHz": 3.09}, "Ga": {"Vzz_1e21_V_per_m2": -15.3, "asymmetry": 0.0, "Vzz_axis": "along c", "isotope": "69Ga", "quadrupole_coupling_size_MHz": 63.3, "highest_NQR_line_MHz": 31.7}, "C": {"Vzz_1e21_V_per_m2": 0.43, "asymmetry": 0.0}}}, "structure": {"cell": {"a": 3.078, "c": 18.247}, "sites": [["Ti", "2a", 0, 0, 0], ["Ti", "4f", "1/3", "2/3", 0.1296], ["Ga", "2b", 0, 0, 0.25], ["C", "4f", "1/3", "2/3", 0.5709]], "relaxed_in": "r²SCAN", "starting_structure": "a calculated one from the Materials Cloud three-dimensional crystals database, as copied in the data set Massive Atomic Diversity"}, "ground_state": {"method": "r²SCAN", "program": "dft", "energy_above_hull_meV_per_atom": 0, "magnetic_order": "none"}, "notes_on_the_results": {"notes": ["By Löwdin's projections, Ga's p orbital along the axis of Vzz holds 1.07 electrons, and the two across it 0.66 each on average. These counts move charge from anions to cations, so they compare only between sites with like neighbours, and to about 0.03 electron. They can explain a change of tens of percent in a gradient, but no smaller one.", "At Ti1, Ti2 and C, a coarser mesh of k-points may change the gradient by up to a quarter, or by 0.04 × 10²¹ V/m² where it is small."]}, "run_times": {"this_property": ["r²SCAN single point with electric field gradients (12 atoms, 1,764 k-points): 11 s on 16 vCPUs (AMD EPYC).", "r²SCAN single point with electric field gradients (12 atoms, 768 k-points): 6 s on 4 vCPUs (AMD EPYC).", "r²SCAN single point (12 atoms, 768 k-points): 8 s on 4 vCPUs (AMD EPYC).", "Together these used 3.9 vCPU-minutes."]}}